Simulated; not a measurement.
{"formula": "C28H34CuN4O6", "space_group": "P-1", "property": "relaxed structure and formation energy", "method": {"name": "r²SCAN+rVV10", "program": "dft", "known_error": "On molecular and organic crystals with hydrogen in our tests, none with a Hubbard U, it put 14 formation energies 0.1 eV per atom below their measured enthalpies, and made volumes 5% too small, on average. Its competing phases and elements may have used one too. Put on one zero, their energies agreed within 0.13 meV per atom in nine of ten, but about one magnetic run in fifty ended in another state."}, "notes": ["DFT took every step of the relaxation. No distortion of lower symmetry was looked for, except any that an order of spins or orbitals brings, so the crystal may be unstable against one.", "The hull is built from a list of measured and predicted phases of these elements, in the same method. Most of those were relaxed by a learned potential and then loosely by DFT, which in a few left the potential's cell as it was.", "In our tests the cohesive energies of 22 transition metals missed by 0.4 eV per atom on average, and a compound carries its elements' errors in proportion.", "The formation energy leaves out zero-point energy, which matters with so much hydrogen, and in our tests those of compounds rich in N–H bonds lay 0.06 to 0.19 eV per atom below their measured enthalpies.", "An organic compound can lie far above the hull and still keep, since its bonds change only over high barriers.", "The groups are judged by their atoms' distances, and leave out bonds to metals.", "A label such as N1 counts that element's sites, in the structure's order.", "The formation energy is relative to N₂ molecules, H₂ molecules, fcc Cu, graphite and O₂ molecules.", "Our list of phases has no other structure of this formula, so none was compared.", "r²SCAN binds monovalent Cu in oxides too weakly against divalent Cu and the metal, by about 0.1 eV for each Cu atom in our test against measurement. So it makes Cu₂O unstable against CuO and Cu, though the real one is stable.", "Without a U, the gap in r²SCAN+rVV10 of a compound with moments on an open d shell can be several times too narrow.", "r²SCAN+rVV10 can choose the wrong magnetic order, or give one to a crystal that really has none."], "caution": "Some of these results are doubtful; see the notes after them.", "structure": {"cell": {"a": 7.521, "b": 9.254, "c": 11.025, "alpha": 75.28, "beta": 75.46, "gamma": 65.44}, "sites": [["N", "2i", 0.0318, 0.1685, 0.0618], ["N", "2i", 0.186, 0.2147, 0.0067], ["H", "2i", -0.0638, 0.4659, 0.7737], ["H", "2i", 0.2584, 0.2369, 0.3668], ["H", "2i", 0.2456, 0.1146, 0.5954], ["H", "2i", 0.1845, 0.4343, 0.7639], ["H", "2i", 0.3044, 0.4995, 0.0669], ["H", "2i", 0.2788, 0.1759, 0.9254], ["H", "2i", 0.2155, 0.8406, 0.6685], ["H", "2i", 0.3201, 0.8115, 0.8035], ["H", "2i", 0.3684, 0.5879, 0.3317], ["H", "2i", 0.3542, 0.4606, 0.5596], ["H", "2i", 0.4878, 0.3081, 0.0407], ["H", "2i", 0.3907, 0.8963, 0.3825], ["H", "2i", 0.361, 0.4387, 0.918], ["H", "2i", 0.3534, 0.6438, 0.7376], ["H", "2i", 0.2899, 0.0291, 0.2475], ["H", "2i", 0.4262, 0.7953, 0.185], ["H", "2i", 0.4756, -0.0085, 0.7275], ["Cu", "1a", 0, 0, 0], ["C", "2i", -0.0266, 0.6455, 0.8389], ["C", "2i", 0.1204, 0.2743, 0.4329], ["C", "2i", 0.1139, 0.2053, 0.5603], ["C", "2i", 0.0729, 0.8166, 0.2166], ["C", "2i", 0.063, 0.7459, 0.3542], ["C", "2i", 0.0668, 0.7475, 0.8432], ["C", "2i", 0.0479, 0.6053, 0.6119], ["C", "2i", 0.0392, 0.5283, 0.7501], ["C", "2i", 0.1882, 0.3267, 0.0634], ["C", "2i", 0.2318, 0.6264, 0.3986], ["C", "2i", 0.2238, 0.5564, 0.5259], ["C", "2i", 0.2491, 0.762, 0.7591], ["C", "2i", 0.3431, 0.3969, 0.0206], ["C", "2i", 0.4274, 0.9442, 0.2816], ["O", "2i", 0.0894, 0.0903, 0.8233], ["O", "2i", 0.2371, 0.7841, 0.1435], ["O", "2i", 0.4711, 0.1815, 0.7914]], "relaxed_in": "r²SCAN+rVV10", "before_relaxation": {"source": "a measured one from the Crystallography Open Database", "space_group": "P-1", "cell": {"a": 8.039, "b": 9.21, "c": 11.042, "alpha": 76.54, "beta": 72.17, "gamma": 67.29}, "sites": [["N", "2i", 0.0127, 0.1773, 0.0657], ["N", "2i", 0.1614, 0.2282, 0.0199], ["H", "2i", 0.0345, 0.4408, 0.7515], ["H", "2i", 0.1636, 0.2523, 0.3697], ["H", "2i", 0.1705, 0.1348, 0.5796], ["H", "2i", 0.2341, 0.4533, 0.7326], ["H", "2i", 0.2351, 0.5294, 0.0567], ["H", "2i", 0.254, 0.195, 0.951], ["H", "2i", 0.2643, 0.8254, 0.6828], ["H", "2i", 0.3201, 0.8075, 0.8141], ["H", "2i", 0.3625, 0.5863, 0.299], ["H", "2i", 0.3647, 0.4624, 0.5067], ["H", "2i", 0.3698, 0.3674, 0.1162], ["H", "2i", 0.3702, 0.903, 0.3463], ["H", "2i", 0.3721, 0.3956, 0.9672], ["H", "2i", 0.373, 0.6537, 0.7473], ["H", "2i", 0.3992, 0.0472, 0.2389], ["H", "2i", 0.433, 0.84, 0.167], ["H", "2i", 0.4374, 0.0643, 0.6924], ["Cu", "1a", 0, 0, 0], ["C", "2i", 0.0204, 0.6323, 0.8244], ["C", "2i", 0.0561, 0.2861, 0.4369], ["C", "2i", 0.06, 0.2148, 0.562], ["C", "2i", 0.0948, 0.8193, 0.2044], ["C", "2i", 0.0972, 0.7403, 0.3382], ["C", "2i", 0.0979, 0.7378, 0.8388], ["C", "2i", 0.1018, 0.5938, 0.592], ["C", "2i", 0.1041, 0.5156, 0.7281], ["C", "2i", 0.1458, 0.3413, 0.0842], ["C", "2i", 0.2546, 0.6193, 0.3662], ["C", "2i", 0.2563, 0.5465, 0.4902], ["C", "2i", 0.2795, 0.7578, 0.7643], ["C", "2i", 0.2935, 0.4148, 0.0534], ["C", "2i", 0.4604, 0.9385, 0.2755], ["O", "2i", 0.0632, 0.1039, 0.8221], ["O", "2i", 0.2449, 0.8108, 0.1206], ["O", "2i", 0.4701, 0.1614, 0.8186]]}}, "values": {"formation_energy_eV_per_atom": -0.225, "energy_above_hull_meV_per_atom": 166, "cohesive_energy_eV_per_atom": 4.82, "band_gap_eV": 1.94, "gap_is_direct": false, "least_direct_gap_eV": 2.23, "density_g_per_cm3": 1.46, "volume_Å3_per_atom": 9.12, "magnetic_order": "ferromagnetic", "kind_of_order_is_decided_in_this_method": false, "net_moment_μB_per_formula_unit": 1.0, "covalent_groups_of_non_metals_per_formula_unit": {"C13H13N2O2": 2, "CH4O": 2}, "dimensions_of_bonding": 1, "is_polar": false, "nearest_neighbours_Å": {"H–O": 0.99, "N–H": 1.03, "H–C": 1.08, "C–O": 1.26, "N–C": 1.34, "C–C": 1.38, "N–Cu": 1.97}, "neighbours": {"N1": "1 C at 1.34 Å, 1 N at 1.35 Å (C–N–N 106°) and 1 Cu at 1.97 Å", "N2": "1 H at 1.03 Å, 1 C at 1.35 Å and 1 N at 1.35 Å (C–N–N 112°)", "H1, H2, H3, H4, H5, H7, H8, H9, H10, H11, H12, H13, H14, H15 and H17": "1 C at 1.08 to 1.10 Å", "H6": "1 N at 1.03 Å, facing 1 O at 1.80 Å (N–H···O 153°)", "H16": "1 O at 0.99 Å, facing 1 O at 1.65 Å (O–H···O 172°)", "Cu": "2 N at 1.97 Å and 4 O (2 at 1.98 and 2 at 2.55 Å)", "C1, C5 and C7": "3 C at 1.39 to 1.51 Å", "C2, C3, C10 and C11": "1 H at 1.08 to 1.09 Å and 2 C at 1.38 to 1.40 Å (C–C–C 120 to 121°)", "C4": "2 O at 1.26 and 1.28 Å (122° apart) and 1 C at 1.49 Å", "C6 and C9": "1 N at 1.34 to 1.35 Å and 2 C at 1.39 to 1.49 Å", "C8": "2 H at 1.09 and 1.10 Å (106° apart) and 2 C at 1.49 and 1.51 Å (C–C–C 114°)", "C12 and C13": "3 H at 1.09 Å and 1 C at 1.48 to 1.49 Å", "C14": "3 H (2 at 1.09 and 1 at 1.10 Å) and 1 O at 1.42 Å", "O1": "1 C at 1.28 Å and 1 Cu at 1.98 Å (C–O–Cu 103°)", "O2": "1 C at 1.26 Å and 1 Cu at 2.55 Å (C–O–Cu 77°)", "O3": "1 H at 0.99 Å and 1 C at 1.42 Å"}, "shortest_distances_of_other_pairs_Å": {"Cu–C": 2.59}, "lowest_mixture_of_other_formulas": [{"formula": "NH3·H2O", "space_group": "Pbca", "share_of_atoms": 0.384, "formation_energy_eV_per_atom": -0.675}, {"formula": "C", "share_of_atoms": 0.349}, {"formula": "CH4", "space_group": "I-43m", "share_of_atoms": 0.171, "formation_energy_eV_per_atom": -0.258, "structure_is_from": "the Materials Project"}, {"formula": "H2O", "space_group": "R-3", "share_of_atoms": 0.082, "formation_energy_eV_per_atom": -1.067, "structure_is_from": "the Materials Project"}, {"formula": "Cu", "share_of_atoms": 0.014}], "energy_above_that_mixture_meV_per_atom": 166}, "measured": ["The calculation began from the structure of COD 4512133 (Hawes et al., Crystal Growth & Design, 2014, doi:10.1021/cg501004u)."], "notes_on_the_results": {"notes": ["The crystal's relaxation moved far from the starting structure.", "Its volume ends 6% smaller and its cell's a ends 6% shorter than in the measured structure from which it began. The calculation leaves out thermal and zero-point expansion.", "The strongest bonds, judged by their lengths, form chains and separate CH₄O groups, and the shortest contact between those is H–O at 1.65 Å. Between atoms other than H it is O–O at 2.63 Å.", "Started from a learned potential's guess instead, DFT ends with 72 of the 73 atoms over 0.15 Å from the places that are given, by up to 1.64 Å for H, in a cell that is strained by up to 11%. That is 73 meV higher for all 73 atoms together, though on another k-mesh.", "The magnetic order is undecided, since the lowest states are too close to rank with confidence. The spins lie 7.5 Å or more apart and hardly couple, so they would be paramagnetic at all but the lowest temperatures.", "The band gap runs from the top of the valence bands at the zone-boundary point k = (0.5, 0, 0.5) in the majority spin to the bottom of the conduction bands at the zone-boundary point k = (0.5, 0.5, 0) in the other. The least direct gap within one spin lies at the zone-boundary point k = (0, 0.5, 0). Here k is in the reciprocal axes of the conventional cell."]}, "run_times": {"relaxation_and_ground_state": ["The learned potential PET-MAD, first guess at the structure, which DFT may not use (73 atoms): 52 s on 4 vCPUs (AMD EPYC).", "r²SCAN+rVV10 single point, 39 runs: from 8 s (73 atoms, 12 k-points, light settings) to 51 s (146 atoms, 16 k-points, spin-polarised, light settings) on 16 vCPUs (AMD EPYC), summing to 13 min.", "r²SCAN+rVV10 relaxation, 11 runs (spin-polarised): from 20 s (73 atoms, 12 k-points, 2 steps) to 3.9 min (146 atoms, 9 k-points, 28 steps) on 16 vCPUs (AMD EPYC), summing to 16 min.", "r²SCAN+rVV10 single point with band energies, 2 runs (73 atoms, 72 k-points, spin-polarised): 1.7 min (bands at 96 k-points) and 1.9 min (bands at 81 k-points) on 16 vCPUs (AMD EPYC).", "Together these used 8.9 vCPU-hours."]}}